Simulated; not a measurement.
{"formula": "CaTeO4", "space_group": "I4_1/a", "property": "effective masses", "method": {"name": "r²SCAN without spin–orbit coupling or phonons, as the bare bands' conductivity masses, averaged over each edge's carriers at 300 K", "program": "The DFT code and BoltzTraP2 26.3.1", "known_error": "We have no test on bands as narrow as its holes', whose masses depend strongly on the functional, and whose real carriers often hop as small polarons, while in our tests the electrons' masses of 12 semiconductors were 8% off HSE06's."}, "notes": ["A carrier's mass is the harmonic mean over directions.", "The distance to the next band is the least at one k-point, among the states within 0.1 eV of the edge.", "The remaining notes are on the crystal's structure and ground state.", "The gap in r²SCAN is typically 20 to 30% too narrow, by our tests."], "values": {"electron_mass_mₑ": 0.49, "electron_masses_by_direction_mₑ": {"in the ab plane": 0.48, "along c": 0.51}, "electron_density_of_states_mass_mₑ": 0.48, "effective_density_of_conduction_states_at_300_K_per_cm3": 8.3e+18, "conduction_bottom_at": "Γ", "distance_to_the_next_conduction_band_eV": 2.0, "hole_mass_mₑ": 6.5, "hole_masses_by_direction_mₑ": {"in the ab plane": 4.8, "along c": 22}, "hole_density_of_states_mass_mₑ": 15, "effective_density_of_valence_states_at_300_K_per_cm3": 1.5e+21, "valence_top_at": "Γ", "distance_to_the_next_valence_band_eV": 0.0}, "structure": {"origin_choice": 2, "cell": {"a": 5.262, "c": 11.422}, "sites": [["Ca", "4a", 0, 0.25, 0.125], ["Te", "4b", 0, 0.25, 0.625], ["O", "16f", 0.165, 0.0056, 0.7098]], "relaxed_in": "r²SCAN", "starting_structure": "a calculated one from the Open Quantum Materials Database"}, "ground_state": {"method": "r²SCAN", "program": "dft", "energy_above_hull_meV_per_atom": 56, "magnetic_order": "none"}, "notes_on_the_results": {"notes": ["Two bands meet at the valence top, to within 5 meV.", "The remaining notes are on the crystal's structure and ground state.", "The crystal lies 56 meV per atom above another structure of this formula, one from the Materials Project in space group Pbcn."]}, "run_times": {"this_property": ["r²SCAN single point with band energies, 3 runs (12 atoms, 75 k-points): from 5 s (bands at 1 k-point) to 9 s (bands at 67 k-points) on 4 vCPUs (AMD EPYC), summing to 22 s.", "r²SCAN single point with band energies, 4 runs (12 atoms, 75 k-points): from 8 s (bands at 320 k-points) to 17 s (bands at 286 k-points) on 16 vCPUs, summing to 50 s.", "BoltzTraP2, band interpolation and Boltzmann transport (12 atoms, 7 bands, 624 irreducible k-points): 33 s on 4 vCPUs (Intel Xeon).", "Together these used 17 vCPU-minutes."]}}